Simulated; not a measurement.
{"formula": "Dy2OS2", "space_group": "Pnma", "property": "point defect", "of": {"defect": "Mg on Dy's site", "site": ["Dy", "4c", 0.1645, 0.25, 0.7557]}, "method": {"name": "HSE06 supercell at one k-point, with the atoms held where r²SCAN left them after a search in PBEsol, and corrected for its size", "program": "VASP 6.6.1, with our DFT code for the band gap and the permittivities, and pydefect 0.10.1 for the correction", "known_error": "Only two deep acceptors' levels were checked, which were 0.06 and 0.13 eV deeper than measured; it binds localised holes less deeply than our study in r²SCAN, by up to 2 eV in the widest gaps."}, "notes": ["Charges from +1 to −1 were calculated, in a supercell of 80 atoms whose images lie 10.1 Å apart. There, at one mean-value k-point, away from Γ, VASP relaxed nine defect structures with PBEsol, and then, with r²SCAN, the best at each charge that the defect held. A relaxation stops, often at its first step in the second functional, once it is predicted to gain under 4 meV more in the first or 8 meV in the second, and that gain is counted. One that runs out of steps may have up to 50 meV left. The size correction (after Kumagai and Oba) uses a static permittivity of 15.3 to 18.1 by axis. Of two sites it is on the one that is lowest at a charge of −1, by 0.77 eV in PBEsol. Its other charges were started only there, and on another site its levels may differ.", "Only the nearest neighbours are listed, so longer bonds may be left out.", "The remaining notes are on the crystal's structure and ground state.", "Dy is calculated as trivalent, with its 4f electrons held in the core, so their moment and levels are left out. Its PAW file is pslibrary's, regenerated with an added f projector that was set by agreement with VASP.", "The gap in r²SCAN is usually too narrow, but the 4f levels that are left out, above all Pr's and Tb's, can really lie inside a wide gap, and make the real one narrower still."], "caution": "Some of these results are doubtful; see the notes after them.", "structure": {"cell": {"a": 15.536, "b": 3.796, "c": 6.727}, "sites": [["Dy", "4c", 0.0408, 0.25, 0.2054], ["Dy", "4c", 0.1645, 0.25, 0.7557], ["O", "4c", 0.0307, 0.25, 0.8689], ["S", "4c", 0.3187, 0.25, 0.5454], ["S", "4c", 0.4004, 0.25, 0.0133]], "relaxed_in": "r²SCAN", "starting_structure": "a measured one from the Crystallography Open Database"}, "values": {"host_band_gap_eV": 3.13, "stable_charges": [0, -1], "further_charges_may_be_stable": true, "transition_levels": [{"charges": "0/-1", "above_valence_band_eV": null, "below_conduction_band_eV": null}]}, "ground_state": {"method": "r²SCAN", "program": "our DFT code", "energy_above_hull_meV_per_atom": 12, "magnetic_order_without_4f_moments": "none"}, "notes_on_the_results": {"notes": ["VASP then ran HSE06 on three of the defect's structures and on the perfect cell, with the atoms held. Those are the states that were stable in r²SCAN or might become so, and the hybrid hasn't tested any other charge. The valence-band top is the perfect cell's highest level, moved by r²SCAN's step from its k-point to the true top, and the gap of 3.1 eV is HSE06's by our DFT code. The 4f electrons of Dy are held in the core, so any band edge, level or trapping that they would bring is left out.", "As the Fermi level rises through the gap, the defect's charge goes from 0 to −1. (0/−1) isn't settled: at a charge of 0, the study in r²SCAN, with self-interaction taken out, traps its hole, and the hybrid binds it less than that study does, and by under 0.6 eV if at all, on a structure from that study. It isn't known whether the defect can turn positive.", "Counting from the valence-band top, the study from r²SCAN's energies, in the same gap, has (0/−1) at 0.48 eV. That study's energy at a charge of 0 isn't plain r²SCAN's, whose self-interaction tends to spread a carrier. The trapped hole's energy is taken from its orbital, as calculated in the same structure without that carrier.", "At a charge of −1, it has 1 O at 2.07 Å and 5 S at 2.60 to 2.77 Å, where Dy had 1 O at 2.21 Å and 5 S at 2.70 to 2.78 Å.", "With self-interaction taken out, the study in r²SCAN traps a hole 0.48 eV from the valence-band top, at a charge of 0. Methods can differ by half an eV or more on such a carrier, even on one structure.", "These further numbers aren't settled. A state at a charge of 0 isn't counted, since a carrier is bound less than in r²SCAN with its self-interaction taken out. If it is counted, then by HSE06's own states, at 0 and −1, (0/−1) lies 0.27 eV above the valence-band top.", "No starting structure put a second hole into the first one's distortion, so a state with two may lie lower than any here, which would deepen its level or add one.", "HSE06 often makes so wide a gap too narrow, by a few tenths of an eV or, in the widest, by over 2 eV, so levels may lie further from one edge or both than is given, and one just inside the true gap may be missed.", "Another form of this crystal is 3 meV per atom lower, so this one may be unstable to a distortion that this supercell can't hold."]}, "run_times": {"this_property": ["Our DFT code, r²SCAN single point (20 atoms, 24 k-points): 19 s on 4 vCPUs (Intel Xeon).", "Our DFT code, HSE06 single point (20 atoms, 24 k-points): 2.0 min on 16 vCPUs (AMD EPYC).", "Our DFT code, r²SCAN single point with band energies (20 atoms, 64 k-points, bands at 4 k-points): 28 s on 4 vCPUs (Intel Xeon).", "Our DFT code, r²SCAN DFPT Γ-point phonons, permittivity and Born charges with their ground state (20 atoms, 40 k-points, 384-point k-mesh for the field's response in a reduced basis): 12 min on 16 vCPUs (AMD EPYC).", "pydefect, finite-size charge corrections, 18 runs: 1 to 5 s each on 4 vCPUs, summing to 44 s.", "Its runs, timed or not, include those on the perfect crystal, and the semilocal search for the defect's structures."]}}